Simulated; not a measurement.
{"formula": "Ba7CoV6O21Cl4", "space_group": "Cmcm", "property": "Bader charges", "method": {"name": "r²SCAN+U (U = 2.3 eV on Co and 1 eV on V), with Bader's analysis of the density", "program": "our DFT code", "known_error": "In our tests on over 100 crystals, our DFT code's and VASP's mean charges of an element differed by 0.01 e in the median, and by about 0.3 e at most, in perchlorates, where our DFT code's match a calculation with all the electrons."}, "notes": ["Sites are numbered by element in the order of the structure's list, and are given only where an element's atoms differ by 0.05 e or more.", "A Bader charge is not an oxidation state: in a salt it's usually smaller, and in an alloy it also counts how the atoms share the space.", "Our own script averages the atoms' charges, and gives any maximum of the density on a bond between two like atoms of a non-metal or metalloid to those atoms.", "The remaining notes are on the crystal's structure and ground state.", "In our tests on oxides, the gap in r²SCAN with a U missed measured ones by 0.5 eV on average, and was about as often too wide as too narrow.", "r²SCAN+U can choose the wrong magnetic order, or give one to a crystal that really has none."], "caution": "The crystal's structure or ground state is in some doubt; see the notes after the results.", "values": {"mean_charges_e": {"Ba": 1.67, "Co": 1.43, "V": 2.26, "O": -1.12, "Cl": -0.8}, "charges_of_unlike_sites_e": {"O1": -1.2, "O2": -1.12, "O3": -1.21, "O4": -1.09, "O5": -1.14, "O6": -1.09, "O7": -1.07}, "mean_basin_volumes_Å3": {"Ba": 24.1, "Co": 9.9, "V": 7.4, "O": 15.1, "Cl": 29.4}}, "structure": {"cell": {"a": 16.756, "b": 10.601, "c": 14.803}, "sites": [["Ba", "4c", 0, 0.1377, 0.25], ["Ba", "8g", 0.1524, 0.6948, 0.25], ["Ba", "16h", 0.1459, 0.3087, 0.0381], ["Co", "4a", 0, 0, 0], ["V", "8f", 0, 0.492, 0.1375], ["V", "16h", 0.1711, 0.0035, 0.1316], ["O", "4c", 0, 0.5565, 0.25], ["O", "8f", 0, 0.3332, 0.1263], ["O", "8g", 0.1464, 0.98, 0.25], ["O", "16h", 0.085, 0.4552, 0.5914], ["O", "16h", 0.0885, 0.0737, 0.0852], ["O", "16h", 0.1942, 0.1378, 0.588], ["O", "16h", 0.2468, 0.1037, 0.1171], ["Cl", "8f", 0, 0.183, 0.6105], ["Cl", "8g", 0.1647, 0.3265, 0.25]], "relaxed_in": "r²SCAN+U (U = 2.3 eV on Co and 1 eV on V)", "starting_structure": "a calculated one from the Materials Project"}, "ground_state": {"method": "r²SCAN+U", "program": "our DFT code", "energy_above_hull_meV_per_atom": 0, "magnetic_order": "ferromagnetic", "kind_of_order_is_decided_in_this_method": false}, "notes_on_the_results": {"notes": ["The remaining notes are on the crystal's structure and ground state.", "The magnetic order is undecided, since the lowest states are too close to rank with confidence. The spins lie 7.4 Å or more apart and hardly couple, so they would be paramagnetic at all but the lowest temperatures.", "The gap depends on the order: in r²SCAN+U and on the same k-points, another state, with opposed spins and no net moment, has a gap that is 0.05 eV wider."]}, "run_times": {"this_property": ["Our DFT code, r²SCAN+U single point with Bader charges (78 atoms, 32 k-points, spin-polarised): 11 min on 16 vCPUs (Intel Xeon)."]}}